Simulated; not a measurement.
{"formula": "Mg2Pd3Hg", "space_group": "Cmmm", "property": "Bader charges", "method": {"name": "r²SCAN, with Bader's analysis of the density", "program": "our DFT code", "known_error": "In our tests on over 100 crystals, our DFT code's and VASP's mean charges of an element differed by 0.01 e in the median, and by about 0.3 e at most, in perchlorates, where our DFT code's match a calculation with all the electrons."}, "notes": ["Sites are numbered by element in the order of the structure's list, and are given only where an element's atoms differ by 0.05 e or more.", "A Bader charge is not an oxidation state: in a salt it's usually smaller, and in an alloy it also counts how the atoms share the space.", "Our own script averages the atoms' charges, and gives any maximum of the density on a bond between two like atoms of a non-metal or metalloid to those atoms.", "Electrons between the atoms, as in an electride, count as an atom's unless the density has a maximum there.", "The values leave out spin–orbit coupling."], "structure": {"cell": {"a": 4.224, "b": 12.734, "c": 3.628}, "sites": [["Mg", "4i", 0, 0.335, 0], ["Pd", "2c", 0.5, 0, 0.5], ["Pd", "4j", 0, 0.1718, 0.5], ["Hg", "2a", 0, 0, 0]], "relaxed_in": "r²SCAN", "starting_structure": "a calculated one from the Alexandria database"}, "values": {"mean_charges_e": {"Mg": 1.59, "Pd": -0.96, "Hg": -0.31}, "charges_of_unlike_sites_e": {"Pd1": -0.67, "Pd2": -1.1}, "mean_basin_volumes_Å3": {"Mg": 5.6, "Pd": 22.0, "Hg": 20.2}}, "ground_state": {"method": "r²SCAN", "program": "our DFT code", "energy_above_hull_meV_per_atom": 6, "magnetic_order": "none"}, "run_times": {"this_property": ["Our DFT code, r²SCAN single point with Bader charges (6 atoms, 864 k-points): 25 s on 4 vCPUs (Intel Xeon)."]}}